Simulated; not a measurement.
{"defect": "a vacancy of N", "place": "4.1 Å into the Al₀.₅Ga₀.₅N from interface 2, the N face, (000-1), of GaN against Al₀.₅Ga₀.₅N", "stack": "Al₀.₅Ga₀.₅N on GaN(0001)", "series": ["the N vacancy in a stack of Al₀.₅Ga₀.₅N on GaN(0001), by its depth at interface 2, the N face, (000-1), of GaN against Al₀.₅Ga₀.₅N"], "model": "The clean cell has 320 atoms and is 12.7 × 11.0 Å in the plane. It repeats 13 Å of GaN and 13 Å of Al₀.₅Ga₀.₅N, with no vacuum. The cell is a coherent (0001) superlattice of 13 Å of GaN and 13 Å of Al₀.₅Ga₀.₅N, with GaN's r²SCAN lattice constant in the plane (a = 3.184 Å). The Al₀.₅Ga₀.₅N is stretched by 1.3%. An alloy is ordered, so that each site's four neighbours have their sublattice's mean composition, and its band edges differ somewhat from a random one's. The stack has no carriers to screen its interfaces' polarisation charges, so each layer has a field, and there is no electron gas. It was built from the ideal lattices, and r²SCAN relaxed its atoms and its period.", "method": "Plane-wave PAW DFT in our DFT code, with waves that fade out about a cutoff of 510 eV and end at 561, the one k-point (¼, ¼, ¼) and 0.01 eV of Gaussian smearing. The meta-GGA r²SCAN and the screened hybrid HSE06 each relaxed all the atoms, at a fixed lattice. The learned potential PET-MAD, which knows no charge, relaxed 86 starts near this site and proposed 32 forms. Rough neutral single points, and then the relaxed states' orbitals, suggested which charges could be stable with the Fermi level between about -0.4 and 3.7 eV on HSE06's scale below. No charge past ±4 was tried, nor past ±2 in a cell that differs from the clean one only by an O atom or an added H. r²SCAN relaxed the likeliest forms, and some that were built by rule, with the charge +3, +2, +1, 0, −1, −2, −3 or −4. In each charge that it held, it also relaxed any new form among the lowest two that another learned potential found from those forms and 32 or more distortions. That search had two rounds, whose starts and forms are counted together, repeats included. The second had more and other distortions, and handed up to twice as many forms to r²SCAN. HSE06 relaxed the lowest of them and further starts, with the charge +3, +2, +1, 0, −1 or −2. Each charge's lowest state was then solved again, in every functional, with a free spin and a search for lower electronic states. A charge counts only if it stays at the defect. Its periodic images are removed by this study's own solution of Komsa and Pasquarello's model, with a Gaussian charge and a fitted dipole between layers of calculated permittivity, lined up at the far atoms. As a check, HSE06 relaxed each state again in a cell of twice the area, without that search. A layer's band edges are calculated apart, in the same functional on a k-mesh, and lined up by the potential at its inner atoms. They are the bulk material's, and lack a thin layer's confinement, though a monolayer's are those of the lone sheet. A crystal's have r²SCAN's shift from spin–orbit coupling, which nothing else has, and a glass's lie in the tails of its bands. No energy has vibrations or temperature.", "known_errors": "Against 10 measured levels of dangling bonds at Si and SiC under SiO₂, HSE06 was 0.58 eV off on average (28% of the gap). That failed our check, as it did no better between like cases than predicting no change. On Si its +1/0 levels were on average 0.31 eV too low (28%), and its 0/−1 levels 0.13 eV too high (12%). On SiC those of a C adatom over a second-layer C, which may not be the measured centre, were 2.01 eV too high (62%). Against 46 measured levels of main-group defects in bulk crystals, placed in the middle of such stacks' channels, HSE06 gave a value for 43, and was 0.13 eV off on average (7% of the gap). That missed our marks, but beat predicting no change between like cases. Against 24 measured levels of transition metals placed likewise, HSE06 was 0.18 eV off on average (13% of the gap). That passed our check. Against 7 measured valence offsets of heterojunctions, HSE06 was 0.12 eV off on average (23% of their size). That missed our marks, but beat predicting no change between like cases. HSE06's isotropic hyperfine couplings were a median of 22% from 9 measured ones. That missed our marks, but beat predicting no change between like cases. A 4×4 k-mesh moved r²SCAN's formation energies of seven defects by up to 0.03 eV (about 1%) in a stack on Si that is 12 Å wide, and a Si vacancy's by 0.18 eV (about 5%) in one of 11 Å. The search for forms had one round unless the method says two, and it can miss a lower one, above all in a glass. After one round, a harder search put some charge over 0.1 eV lower in r²SCAN in 18 of 70 random defects, by 0.55 eV on average (19% of those formation energies) and up to 1.3. After two, a third round did so in 8 of 50 others, by 0.47 eV on average (23% of those formation energies) and up to 1.0. A state with fewer than two unpaired electrons had our DFT code's light search for lower electronic states, and its standard one lowered none of 180 such states. In 139 defects, VASP's r²SCAN levels on the same structures differed by 0.02 eV on average (0.8% of the first layer's HSE06 gap).", "notes": ["At a level outside the gap of GaN, one of the two charges would in time give its carrier to those bands. It stays at the defect here, since this thin cell's gap is wider or its own atoms hold it."], "conventions": "Edges, levels and orbitals count from each functional's own valence edge of GaN, where that layer comes nearest to the defect. A formation energy has the Fermi level there, and exchanges atoms with N₂ molecules. Atoms keep their numbers in the clean stack. The near atoms' places count from the defect's centre, with z across the layers. Each is at its periodic image nearest that, so a bond may cross the cell's edge. An IAO charge is an atom's charge in our DFT code's intrinsic atomic orbitals. A distortion includes any shift of whole layers against each other, which so small a cell can exaggerate.", "the_site_in_the_clean_stack_in_HSE06": {"atoms": [{"atom": "N270", "bonds_angstrom": ["Al 1.911", "Al 1.911", "Ga 1.962", "Ga 1.969"], "bond_angles_degrees": [106.0, 107.7, 107.7, 111.1, 111.1, 112.8], "iao_charge": -0.96}], "distances_between_its_neighbours_angstrom": [3.13, 3.13, 3.14, 3.18, 3.2, 3.2]}, "band_edges_eV": {"HSE06": {"GaN": {"valence": 0.0, "conduction": 3.21}, "Al₀.₅Ga₀.₅N": {"valence": -0.43, "conduction": 3.72}}, "HISS": {"GaN": {"valence": 0.0, "conduction": 4.06}, "Al₀.₅Ga₀.₅N": {"valence": -0.48, "conduction": 4.58}}, "TASK": {"GaN": {"valence": 0.0, "conduction": 3.11}, "Al₀.₅Ga₀.₅N": {"valence": -0.45, "conduction": 3.72}}, "r²SCAN": {"GaN": {"valence": 0.0, "conduction": 2.36}, "Al₀.₅Ga₀.₅N": {"valence": -0.42, "conduction": 2.94}}, "G₀W₀ from HSE06, in the bulk crystal, on HSE06's scale, with no like correction to the defect's levels": {"known_error": "G₀W₀'s edges aren't shown to be better than the hybrids'. It has no vertex terms or vibrations, its gap of Si is 1.41 eV, or 26% over the 1.12 measured at room temperature, and a start from r²SCAN made seven crystals' gaps 6 to 15% narrower.", "GaN": {"valence": -0.8, "conduction": 3.11}, "Al₀.₅Ga₀.₅N": {"valence": -1.29, "conduction": 3.7}}}, "lowest held charges as the Fermi level rises through the gap of GaN": {"HSE06": ["+3", "+1", "0"], "HISS": ["+3", "+1", "0", "−1"], "TASK": ["+1", "0", "−1"], "r²SCAN": ["+1"]}, "charge_transition_levels": [{"charges": "+3/+2", "eV": {"HSE06": 0.42, "HISS": 0.81, "TASK": -0.12, "r²SCAN": -0.2}, "against GaN": {"in the gap": ["HSE06", "HISS"], "under the valence edge": ["TASK", "r²SCAN"]}, "in_HSE06": {"both_charges_can_be_the_lowest": false, "mass_weighted_distortion_angstrom_root_u": 3.7, "from the edges of GaN, eV": {"over_valence": 0.42, "under_conduction": 2.79}, "from the edges of Al₀.₅Ga₀.₅N, eV": {"over_valence": 0.85, "under_conduction": 3.3}, "at the fixed atoms of charge +3": {"vertical_level_eV": 1.5, "relaxation_energy_eV": 1.08}, "eV in a cell of twice the area": 0.4}}, {"charges": "+3/+1", "eV": {"HSE06": 0.37, "HISS": 0.79, "TASK": -0.22, "r²SCAN": -0.2}, "against GaN": {"in the gap": ["HSE06", "HISS"], "under the valence edge": ["TASK", "r²SCAN"]}, "in_HSE06": {"both_charges_can_be_the_lowest": true, "mass_weighted_distortion_angstrom_root_u": 7.4, "from the edges of GaN, eV": {"over_valence": 0.37, "under_conduction": 2.84}, "from the edges of Al₀.₅Ga₀.₅N, eV": {"over_valence": 0.8, "under_conduction": 3.35}, "eV in a cell of twice the area": 0.36}}, {"charges": "+2/+1", "eV": {"HSE06": 0.33, "HISS": 0.77, "TASK": -0.31, "r²SCAN": -0.2}, "against GaN": {"in the gap": ["HSE06", "HISS"], "under the valence edge": ["TASK", "r²SCAN"]}, "in_HSE06": {"both_charges_can_be_the_lowest": false, "mass_weighted_distortion_angstrom_root_u": 3.8, "from the edges of GaN, eV": {"over_valence": 0.33, "under_conduction": 2.88}, "from the edges of Al₀.₅Ga₀.₅N, eV": {"over_valence": 0.76, "under_conduction": 3.39}, "at the fixed atoms of charge +2": {"vertical_level_eV": 1.41, "relaxation_energy_eV": 1.08}, "eV in a cell of twice the area": 0.31}}, {"charges": "+1/0", "eV": {"HSE06": 3.11, "HISS": 3.59, "TASK": 2.69, "r²SCAN": 2.45}, "against GaN": {"in the gap": ["HSE06", "HISS", "TASK"], "over the conduction edge": ["r²SCAN"]}, "in_HSE06": {"both_charges_can_be_the_lowest": true, "mass_weighted_distortion_angstrom_root_u": 2.6, "from the edges of GaN, eV": {"over_valence": 3.11, "under_conduction": 0.1}, "from the edges of Al₀.₅Ga₀.₅N, eV": {"over_valence": 3.54, "under_conduction": 0.61}, "at the fixed atoms of charge +1": {"vertical_level_eV": 3.74, "relaxation_energy_eV": 0.63}, "at the fixed atoms of charge 0": {"vertical_level_eV": 2.32, "relaxation_energy_eV": 0.79}, "eV in a cell of twice the area": 3.11}}, {"charges": "0/−1", "eV": {"HSE06": 3.37, "HISS": 3.89, "TASK": 3.0, "r²SCAN": 2.83}, "against GaN": {"over the conduction edge": ["HSE06", "r²SCAN"], "in the gap": ["HISS", "TASK"]}, "in_HSE06": {"both_charges_can_be_the_lowest": true, "mass_weighted_distortion_angstrom_root_u": 4.8, "note": "The two charges differ in their bonds, so the distortion and any relaxation energy include that rebonding, which may have a barrier.", "from the edges of GaN, eV": {"over_valence": 3.37, "under_conduction": -0.16}, "from the edges of Al₀.₅Ga₀.₅N, eV": {"over_valence": 3.8, "under_conduction": 0.35}, "at the fixed atoms of charge −1": {"vertical_level_eV": 2.56, "relaxation_energy_eV": 0.81}, "eV in a cell of twice the area": 3.38}}], "U = E(q+1) + E(q−1) − 2E(q), in eV, by q": {"+2": {"HSE06": -0.09, "HISS": -0.04, "TASK": -0.18, "r²SCAN": 0.0}, "+1": {"HSE06": 2.78, "HISS": 2.83, "TASK": 2.99, "r²SCAN": 2.66}, "0": {"HSE06": 0.26, "HISS": 0.3, "TASK": 0.31, "r²SCAN": 0.38}}, "charge_states": [{"charge": "+3", "formation_energy_eV": {"HSE06": 1.2, "HISS": 0.38, "r²SCAN": 3.16}, "in_HSE06": {"net_spin_moment_mu_B": 0, "atoms": [{"atom": "Al279", "bonds_angstrom": {"N295": 1.812, "N259": 1.814, "N267": 1.819}, "bond_angles_degrees": [117.9, 118.1, 121.1], "iao_charge": 1.12, "iao_charge_in_the_clean_stack": 1.08}, {"atom": "Al274", "bonds_angstrom": {"N290": 1.812, "N262": 1.813, "N266": 1.82}, "bond_angles_degrees": [117.9, 118.1, 121.1], "iao_charge": 1.12, "iao_charge_in_the_clean_stack": 1.08}, {"atom": "Ga254", "bonds_angstrom": {"N226": 1.888, "N231": 1.888, "N233": 1.893}, "bond_angles_degrees": [118.1, 120.9, 120.9], "iao_charge": 0.86, "iao_charge_in_the_clean_stack": 0.84}, {"atom": "Ga281", "bonds_angstrom": {"N261": 1.867, "N257": 1.869, "N297": 1.872}, "bond_angles_degrees": [117.9, 118.0, 119.5], "iao_charge": 0.88, "iao_charge_in_the_clean_stack": 0.84}], "distances_across_the_defect_angstrom": {"Al279–Ga281": 3.98, "Al274–Ga281": 3.98, "Ga254–Ga281": 3.99, "Al279–Al274": 4.0, "Al279–Ga254": 4.01, "Al274–Ga254": 4.01}, "largest_move_of_a_host_atom_angstrom": {"within 5 Å": 0.61, "beyond": 0.04}, "localised_orbitals": [{"eV": 1.4, "spin": "both", "filling": 0.0, "share_on_the_near_atoms": 0.87, "largest_shares": {"Ga281": 0.18, "Al274": 0.14, "Al279": 0.14, "Ga254": 0.09}}, {"eV": 3.83, "spin": "both", "filling": 0.0, "share_on_the_near_atoms": 0.63, "largest_shares": {"Ga281": 0.21, "Al274": 0.07, "Al279": 0.06, "N261": 0.04}}, {"eV": 4.1, "spin": "both", "filling": 0.0, "share_on_the_near_atoms": 0.53, "largest_shares": {"Al274": 0.11, "Al279": 0.11, "N267": 0.05, "N266": 0.04}}], "included_correction_for_periodic_images_eV": 0.86, "near_atoms_angstrom": {"Al279": [-0.03, 2.29, 0.7], "Al274": [1.97, -1.17, 0.7], "Ga281": [-2.01, -1.16, 0.69], "Ga254": [-0.03, -0.02, -2.58], "N295": [0.01, 1.85, 2.46], "N290": [1.6, -0.92, 2.46], "Ga318": [-0.02, -0.01, 3.1], "N262": [3.13, -0.03, -0.09], "N259": [1.54, 2.73, -0.09], "N297": [-1.66, -0.96, 2.52], "N233": [-1.67, -0.96, -2.55], "N226": [1.62, -0.94, -2.62], "N231": [0.0, 1.87, -2.62], "N267": [-1.62, 2.79, -0.02], "N266": [1.61, -2.8, -0.02], "N261": [-3.27, -0.02, -0.09], "N257": [-1.66, -2.82, -0.09]}}, "change of HSE06's formation energy in a cell of twice the area, eV": 0.04}, {"charge": "+2", "formation_energy_eV": {"HSE06": 1.62, "HISS": 1.19, "r²SCAN": 2.96}, "in_HSE06": {"net_spin_moment_mu_B": 1, "atoms": [{"atom": "Al279", "bonds_angstrom": {"N295": 1.835, "N259": 1.839, "N267": 1.843}, "bond_angles_degrees": [114.7, 114.9, 117.5], "iao_charge": 1.02, "iao_charge_in_the_clean_stack": 1.08}, {"atom": "Al274", "bonds_angstrom": {"N290": 1.835, "N262": 1.838, "N266": 1.843}, "bond_angles_degrees": [114.7, 114.9, 117.6], "iao_charge": 1.02, "iao_charge_in_the_clean_stack": 1.08}, {"atom": "Ga254", "bonds_angstrom": {"N226": 1.899, "N231": 1.899, "N233": 1.902}, "bond_angles_degrees": [115.3, 118.7, 118.7], "iao_charge": 0.79, "iao_charge_in_the_clean_stack": 0.84}, {"atom": "Ga281", "bonds_angstrom": {"N261": 1.9, "N257": 1.902, "N297": 1.904}, "bond_angles_degrees": [113.9, 114.1, 115.1], "iao_charge": 0.75, "iao_charge_in_the_clean_stack": 0.84}], "distances_across_the_defect_angstrom": {"Ga254–Ga281": 3.56, "Al279–Ga254": 3.6, "Al274–Ga254": 3.6, "Al279–Ga281": 3.61, "Al274–Ga281": 3.61, "Al279–Al274": 3.66}, "largest_move_of_a_host_atom_angstrom": {"within 5 Å": 0.32, "beyond": 0.04}, "hirshfeld_spins": {"Ga281": 0.17, "Al274": 0.14, "Al279": 0.14, "Ga254": 0.12}, "hyperfine_couplings_MHz": [{"atom": "Ga281", "isotope": "Ga-69", "isotropic": 103.9, "principal_values": [71.4, 71.5, 168.7]}, {"atom": "Ga254", "isotope": "Ga-69", "isotropic": -27.9, "principal_values": [-48.0, -47.6, 11.8]}, {"atom": "Al274", "isotope": "Al-27", "isotropic": 25.1, "principal_values": [16.2, 16.3, 42.8]}, {"atom": "Al279", "isotope": "Al-27", "isotropic": 25.1, "principal_values": [16.2, 16.3, 42.8]}], "localised_orbitals": [{"eV": -0.35, "spin": "up", "filling": 1.0, "share_on_the_near_atoms": 0.83, "largest_shares": {"Ga281": 0.15, "Al274": 0.13, "Al279": 0.13, "Ga254": 0.11}}, {"eV": 1.24, "spin": "down", "filling": 0.0, "share_on_the_near_atoms": 0.87, "largest_shares": {"Ga281": 0.18, "Ga254": 0.13, "Al274": 0.13, "Al279": 0.13}}, {"eV": 3.34, "spin": "up", "filling": 0.0, "share_on_the_near_atoms": 0.72, "largest_shares": {"Ga281": 0.25, "Ga254": 0.08, "Al279": 0.06, "Al274": 0.06}}, {"eV": 3.75, "spin": "up", "filling": 0.0, "share_on_the_near_atoms": 0.71, "largest_shares": {"Al274": 0.24, "Ga254": 0.09, "Al279": 0.06, "Ga281": 0.06}}], "included_correction_for_periodic_images_eV": 0.4, "near_atoms_angstrom": {"Al279": [-0.03, 2.09, 0.64], "Ga281": [-1.82, -1.05, 0.62], "Al274": [1.8, -1.08, 0.64], "Ga254": [-0.03, -0.02, -2.28], "N295": [0.0, 1.84, 2.46], "N290": [1.6, -0.92, 2.46], "Ga318": [-0.02, -0.01, 3.1], "N259": [1.53, 2.72, -0.08], "N262": [3.13, -0.03, -0.08], "N297": [-1.65, -0.95, 2.51], "N233": [-1.67, -0.96, -2.54], "N226": [1.6, -0.93, -2.6], "N231": [0.0, 1.85, -2.6], "N267": [-1.61, 2.78, -0.02], "N266": [1.6, -2.79, -0.02], "N261": [-3.26, -0.03, -0.09], "N257": [-1.66, -2.81, -0.09]}}, "change of HSE06's formation energy in a cell of twice the area, eV": 0.02}, {"charge": "+1", "formation_energy_eV": {"HSE06": 1.95, "HISS": 1.95, "r²SCAN": 2.76}, "in_HSE06": {"net_spin_moment_mu_B": 0, "atoms": [{"atom": "Al279", "bonds_angstrom": {"N295": 1.859, "N259": 1.861, "N267": 1.863}, "bond_angles_degrees": [111.3, 111.9, 114.8], "iao_charge": 0.97, "iao_charge_in_the_clean_stack": 1.08}, {"atom": "Al274", "bonds_angstrom": {"N290": 1.859, "N262": 1.861, "N266": 1.863}, "bond_angles_degrees": [111.4, 111.9, 114.9], "iao_charge": 0.97, "iao_charge_in_the_clean_stack": 1.08}, {"atom": "Ga254", "bonds_angstrom": {"N233": 1.955, "N231": 1.956, "N226": 1.956}, "bond_angles_degrees": [107.9, 111.7, 111.7], "iao_charge": 0.63, "iao_charge_in_the_clean_stack": 0.84}, {"atom": "Ga281", "bonds_angstrom": {"N261": 1.945, "N257": 1.946, "N297": 1.952}, "bond_angles_degrees": [108.5, 108.6, 110.1], "iao_charge": 0.65, "iao_charge_in_the_clean_stack": 0.84}], "distances_across_the_defect_angstrom": {"Ga254–Ga281": 3.09, "Al279–Ga254": 3.22, "Al274–Ga254": 3.22, "Al279–Ga281": 3.32, "Al274–Ga281": 3.33, "Al279–Al274": 3.45}, "largest_move_of_a_host_atom_angstrom": {"within 5 Å": 0.15, "beyond": 0.01}, "localised_orbitals": [{"eV": -0.39, "spin": "both", "filling": 1.0, "share_on_the_near_atoms": 0.36, "largest_shares": {"Ga254": 0.06, "Ga281": 0.06, "Al274": 0.04, "Al279": 0.04}}, {"eV": -0.38, "spin": "both", "filling": 1.0, "share_on_the_near_atoms": 0.41, "largest_shares": {"Ga254": 0.07, "Ga281": 0.07, "Al279": 0.05, "Al274": 0.05}}, {"eV": 3.59, "spin": "both", "filling": 0.0, "share_on_the_near_atoms": 0.71, "largest_shares": {"Ga281": 0.23, "Ga254": 0.12, "Al279": 0.06, "N297": 0.05}}, {"eV": 3.97, "spin": "both", "filling": 0.0, "share_on_the_near_atoms": 0.62, "largest_shares": {"Al274": 0.14, "Ga254": 0.12, "Al279": 0.08, "Ga281": 0.05}}, {"eV": 4.01, "spin": "both", "filling": 0.0, "share_on_the_near_atoms": 0.73, "largest_shares": {"Al279": 0.18, "Al274": 0.15, "Ga281": 0.08, "Ga254": 0.07}}], "included_correction_for_periodic_images_eV": 0.11, "near_atoms_angstrom": {"Ga254": [-0.04, -0.03, -1.93], "Ga281": [-1.64, -0.95, 0.54], "Al279": [-0.04, 1.97, 0.59], "Al274": [1.68, -1.02, 0.59], "N295": [0.0, 1.84, 2.44], "N290": [1.59, -0.91, 2.44], "Ga318": [-0.03, -0.02, 3.09], "N259": [1.53, 2.71, -0.08], "N262": [3.12, -0.04, -0.08], "N297": [-1.64, -0.95, 2.49], "N231": [-0.01, 1.82, -2.57], "N226": [1.58, -0.92, -2.57], "N233": [-1.66, -0.96, -2.52], "N267": [-1.61, 2.77, -0.01], "N266": [1.6, -2.78, -0.01], "N257": [-1.65, -2.79, -0.08], "N261": [-3.24, -0.03, -0.08]}}, "change of HSE06's formation energy in a cell of twice the area, eV": 0.0}, {"charge": "0", "formation_energy_eV": {"HSE06": 5.06, "HISS": 5.54, "r²SCAN": 5.21}, "in_HSE06": {"net_spin_moment_mu_B": 1, "atoms": [{"atom": "Al279", "bonds_angstrom": {"N259": 1.883, "N267": 1.888, "N295": 1.901}, "bond_angles_degrees": [107.3, 108.7, 112.8], "iao_charge": 0.92, "iao_charge_in_the_clean_stack": 1.08}, {"atom": "Al274", "bonds_angstrom": {"N290": 1.885, "N266": 1.888, "N262": 1.906}, "bond_angles_degrees": [107.9, 109.4, 110.4], "iao_charge": 0.92, "iao_charge_in_the_clean_stack": 1.08}, {"atom": "Ga254", "bonds_angstrom": {"N231": 1.985, "N226": 1.992, "N233": 2.025}, "bond_angles_degrees": [106.0, 108.6, 108.7], "iao_charge": 0.52, "iao_charge_in_the_clean_stack": 0.84}, {"atom": "Ga281", "bonds_angstrom": {"N257": 1.98, "N297": 1.98, "N261": 2.009}, "bond_angles_degrees": [105.8, 106.3, 109.9], "iao_charge": 0.51, "iao_charge_in_the_clean_stack": 0.84}], "distances_across_the_defect_angstrom": {"Al279–Ga254": 2.96, "Al274–Ga254": 3.04, "Al274–Ga281": 3.13, "Ga254–Ga281": 3.14, "Al279–Al274": 3.24, "Al279–Ga281": 3.25}, "largest_move_of_a_host_atom_angstrom": {"within 5 Å": 0.15, "beyond": 0.03}, "hirshfeld_spins": {"Ga281": 0.25, "Ga254": 0.16, "N297": 0.07, "Al279": 0.07}, "hyperfine_couplings_MHz": [{"atom": "Ga281", "isotope": "Ga-69", "isotropic": 1916.2, "principal_values": [1854.5, 1859.7, 2034.3]}, {"atom": "Ga254", "isotope": "Ga-69", "isotropic": 1102.7, "principal_values": [1062.8, 1068.0, 1177.4]}, {"atom": "Al279", "isotope": "Al-27", "isotropic": 45.5, "principal_values": [39.7, 41.1, 55.8]}, {"atom": "N297", "isotope": "N-14", "isotropic": 29.7, "principal_values": [25.9, 26.1, 37.0]}], "localised_orbitals": [{"eV": -0.41, "spin": "up", "filling": 1.0, "share_on_the_near_atoms": 0.42, "largest_shares": {"Ga254": 0.07, "Ga281": 0.06, "Al274": 0.05, "Al279": 0.05}}, {"eV": -0.07, "spin": "down", "filling": 1.0, "share_on_the_near_atoms": 0.81, "largest_shares": {"Ga254": 0.14, "Al274": 0.12, "Al279": 0.11, "Ga281": 0.11}}, {"eV": 2.6, "spin": "up", "filling": 1.0, "share_on_the_near_atoms": 0.86, "largest_shares": {"Ga281": 0.24, "Ga254": 0.16, "Al279": 0.07, "N297": 0.07}}, {"eV": 3.93, "spin": "down", "filling": 0.0, "share_on_the_near_atoms": 0.75, "largest_shares": {"Ga281": 0.22, "Ga254": 0.14, "N297": 0.06, "Al279": 0.06}}, {"eV": 4.28, "spin": "up", "filling": 0.0, "share_on_the_near_atoms": 0.7, "largest_shares": {"Al274": 0.2, "Ga281": 0.09, "Al279": 0.08, "Ga254": 0.08}}, {"eV": 4.34, "spin": "up", "filling": 0.0, "share_on_the_near_atoms": 0.55, "largest_shares": {"Al279": 0.14, "Ga254": 0.09, "Al274": 0.06, "Ga281": 0.05}}], "included_correction_for_periodic_images_eV": 0.0, "near_atoms_angstrom": {"Ga254": [0.04, 0.08, -1.86], "Al274": [1.56, -0.97, 0.57], "Al279": [-0.01, 1.87, 0.51], "Ga281": [-1.57, -0.99, 0.62], "N295": [0.0, 1.81, 2.41], "N290": [1.58, -0.92, 2.45], "Ga318": [-0.06, -0.04, 3.08], "N262": [3.1, -0.05, -0.06], "N233": [-1.6, -0.92, -2.49], "N259": [1.55, 2.75, -0.08], "N267": [-1.59, 2.75, -0.02], "N266": [1.58, -2.77, -0.01], "N226": [1.6, -0.91, -2.6], "N261": [-3.22, -0.06, -0.05], "N231": [0.01, 1.9, -2.64], "N297": [-1.7, -0.99, 2.6], "N257": [-1.68, -2.84, -0.07]}}, "change of HSE06's formation energy in a cell of twice the area, eV": 0.0, "higher_forms_without_the_electronic_search": {"r²SCAN": [{"eV_higher": 0.16, "net_spin_moment_mu_B": 1}]}}, {"charge": "−1", "formation_energy_eV": {"HSE06": 8.44, "HISS": 9.43, "r²SCAN": 8.05}, "in_HSE06": {"net_spin_moment_mu_B": 0, "atoms": [{"atom": "Al279", "bonds_angstrom": {"N295": 1.899, "N267": 1.907, "N259": 1.984, "Ga281": 2.787}, "bond_angles_degrees": [95.1, 95.5, 103.3, 105.4, 111.2, 144.5], "iao_charge": 0.84, "iao_charge_in_the_clean_stack": 1.08}, {"atom": "Al274", "bonds_angstrom": {"N262": 1.895, "N266": 1.907, "N290": 1.959, "Ga254": 2.72}, "bond_angles_degrees": [94.3, 97.6, 104.1, 105.3, 112.5, 142.0], "iao_charge": 0.84, "iao_charge_in_the_clean_stack": 1.08}, {"atom": "Ga254", "bonds_angstrom": {"N226": 2.024, "N231": 2.055, "N233": 2.086, "Al274": 2.72}, "bond_angles_degrees": [81.0, 99.4, 107.7, 108.7, 125.3, 129.7], "iao_charge": 0.41, "iao_charge_in_the_clean_stack": 0.84}, {"atom": "Ga281", "bonds_angstrom": {"N261": 2.001, "N297": 2.016, "N257": 2.138, "Al279": 2.787}, "bond_angles_degrees": [99.0, 99.6, 100.1, 100.3, 110.6, 145.4], "iao_charge": 0.41, "iao_charge_in_the_clean_stack": 0.84}], "distances_across_the_defect_angstrom": {"Al274–Ga254": 2.72, "Al279–Ga281": 2.79, "Al279–Ga254": 3.06, "Ga254–Ga281": 3.09, "Al274–Ga281": 3.2, "Al279–Al274": 3.22}, "new_bonds_angstrom": {"Ga254–Al274": 2.72, "Al279–Ga281": 2.79}, "largest_move_of_a_host_atom_angstrom": {"within 5 Å": 0.3, "beyond": 0.06}, "localised_orbitals": [{"eV": -0.02, "spin": "both", "filling": 1.0, "share_on_the_near_atoms": 0.76, "largest_shares": {"Ga254": 0.12, "Ga281": 0.11, "Al279": 0.1, "Al274": 0.09}}, {"eV": 2.82, "spin": "both", "filling": 1.0, "share_on_the_near_atoms": 0.86, "largest_shares": {"Ga281": 0.19, "Ga254": 0.17, "Al279": 0.1, "Al274": 0.1}}, {"eV": 4.81, "spin": "both", "filling": 0.0, "share_on_the_near_atoms": 0.43, "largest_shares": {"Al279": 0.08, "Al274": 0.07, "Ga254": 0.06, "Ga281": 0.06}}, {"eV": 4.94, "spin": "both", "filling": 0.0, "share_on_the_near_atoms": 0.59, "largest_shares": {"Al274": 0.11, "Ga254": 0.09, "Al279": 0.08, "Ga281": 0.08}}], "included_correction_for_periodic_images_eV": 0.09, "near_atoms_angstrom": {"Ga254": [0.19, -0.09, -1.79], "Ga281": [-1.6, -0.66, 0.66], "Al279": [-0.19, 1.75, 0.63], "Al274": [1.57, -0.93, 0.4], "N290": [1.54, -0.89, 2.36], "N259": [1.44, 2.65, -0.04], "Ga318": [-0.08, -0.01, 3.07], "N233": [-1.59, -0.92, -2.49], "N295": [-0.02, 1.87, 2.52], "N257": [-1.64, -2.68, -0.02], "N231": [0.01, 1.8, -2.58], "N262": [3.18, -0.04, -0.1], "N266": [1.61, -2.79, -0.03], "N267": [-1.65, 2.8, 0.0], "N297": [-1.73, -0.97, 2.65], "N261": [-3.35, -0.01, -0.07], "N226": [1.74, -1.0, -2.72]}}, "change of HSE06's formation energy in a cell of twice the area, eV": 0.0, "higher_forms_without_the_electronic_search": {"r²SCAN": [{"eV_higher": 0.39, "net_spin_moment_mu_B": 0, "new_bonds_angstrom": {"Ga254–Ga281": 2.64}}]}}], "charges_tried_and_not_held": {"HSE06": {"−2": "an electron lay in the stack's own empty states, wholly or in part"}, "r²SCAN": {"−2": "an electron lay in the stack's own empty states, wholly or in part", "−3": "an electron lay in the stack's own empty states, wholly or in part", "−4": "an electron lay in the stack's own empty states, wholly or in part"}}, "agreement_of_the_functionals": {"formation_energies_of_one_sign": "5 of 5"}, "run_times": ["r²SCAN relaxation in our DFT code, 16 runs (319 to 320 atoms): 85 to 2,057 s each on 16 vCPUs (AMD EPYC, AMD EPYC 9755, Intel Xeon, Intel Xeon 6975P-C).", "search of the defect's forms with the learned potential PET-MAD, 2 runs (319 atoms): 252 to 323 s each on 16 vCPUs (Intel Xeon).", "r²SCAN single point with a search for lower states in our DFT code, 6 runs (319 to 320 atoms): 108 to 417 s each on 32 vCPUs (AMD EPYC, Intel Xeon).", "r²SCAN rough single points on the proposed forms in our DFT code, 4 runs (319 atoms): 152 to 307 s each on 16 vCPUs (AMD EPYC, Intel Xeon).", "r²SCAN relaxation in our DFT code, 15 runs (319 atoms): 167 to 1,073 s each on 32 vCPUs (AMD EPYC, AMD EPYC 9755, Intel Xeon).", "relaxations with a learned potential, and not DFT, 10 runs (319 atoms): 7 to 22 s each on one shared H100.", "HSE06 relaxation in our DFT code, 7 runs (319 to 320 atoms): 271 to 1,892 s each on 32 vCPUs (AMD EPYC, Intel Xeon).", "HSE06 single point with a search for lower states in our DFT code (320 atoms): 49 s on one H200.", "HSE06 single point with a search for lower states in our DFT code, 12 runs (319 atoms): 49 to 159 s each on one H100.", "HISS single point with a search for lower states in our DFT code, 5 runs (319 atoms): 60 to 99 s each on one H100.", "HISS single point with a search for lower states in our DFT code (320 atoms): 75 s on one H200.", "TASK single point with a search for lower states in our DFT code, 5 runs (319 atoms): 15 to 25 s each on one H100.", "TASK single point with a search for lower states in our DFT code (320 atoms): 121 s on 32 vCPUs (AMD EPYC).", "HSE06 relaxation in our DFT code (640 atoms): 41 s on one H200.", "HSE06 relaxation in our DFT code, 5 runs (639 atoms): 47 to 124 s each on one H100."]}